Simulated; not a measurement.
{"formula": "CsNd(SeO3)2", "space_group": "C2/c", "property": "relaxed structure and formation energy", "method": {"name": "r²SCAN", "program": "our DFT code", "known_error": "On compounds of trivalent lanthanides with 4f in the core in our tests, it missed measured volumes by 1.5% and five formation enthalpies by 0.1 eV per atom on average. Its competing phases and elements may have used any of our builds. Put on one zero, their energies agreed within 0.13 meV per atom in nine of ten, but about one magnetic run in fifty ended in another state."}, "notes": ["A learned potential took the relaxation's first steps, and DFT finished it. No distortion of lower symmetry was looked for, except any that an order of spins or orbitals brings, so the crystal may be unstable against one.", "The hull is built from a list of measured and predicted phases of these elements, in the same method. Most of those were relaxed by a learned potential and then loosely by DFT, which in a few left the potential's cell as it was.", "A label such as O1 counts that element's sites, in the structure's order.", "The formation energy is relative to bcc Cs, double hcp Nd, trigonal Se and O₂ molecules.", "Our list of phases has no other structure of this formula, so none was compared.", "Nd is calculated as trivalent, with its 4f electrons held in the core, so their moment and levels are left out. Its PAW file is pslibrary's, regenerated with an added f projector that was set by agreement with VASP.", "Holding 4f in the core leaves false steps in formation energy from one lanthanide to the next. In our tests against measurement, and relative to La₂O₃, the sesquioxides in plain r²SCAN are bound too weakly by 0.4 eV for each Pr, 0.25 for Nd and 0.1 for Sm, and too strongly by up to 0.1 for Tb to Er and 0.2 for Tm. Gd's and Lu's, with 4f in the valence, are 0.15 and 0.2 too weak on that scale. The steps are smaller in alloys. The energy above the hull mostly cancels these steps. A frozen 4f shell overstates the lanthanides' contraction. In our r²SCAN tests against measured cells, insulators' volumes were typically 2% too large with Pr or Nd and 1 to 2% too small with Dy to Tm, against 0.5% too large with Y, La or Lu.", "The gap in r²SCAN is usually too narrow, but the 4f levels that are left out, above all Pr's and Tb's, can really lie inside a wide gap, and make the real one narrower still."], "structure": {"cell": {"a": 8.95, "b": 10.738, "c": 7.941, "beta": 109.34}, "sites": [["Cs", "4e", 0, 0.1611, 0.25], ["Nd", "4e", 0, 0.5562, 0.25], ["Se", "8f", 0.2086, 0.121, 0.804], ["O", "8f", 0.093, 0.3916, 0.0668], ["O", "8f", 0.1798, 0.2729, 0.7494], ["O", "8f", 0.2326, 0.0508, 0.6235]], "relaxed_in": "r²SCAN", "before_relaxation": {"source": "a calculated one from the Alexandria database", "space_group": "C2/c", "cell": {"a": 9.087, "b": 10.842, "c": 8.085, "beta": 109.98}, "sites": [["Cs", "4e", 0, 0.1629, 0.25], ["Nd", "4e", 0, 0.5576, 0.25], ["Se", "8f", 0.21, 0.1198, 0.8023], ["O", "8f", 0.0909, 0.3931, 0.0658], ["O", "8f", 0.18, 0.2733, 0.7508], ["O", "8f", 0.2353, 0.051, 0.6219]]}}, "values": {"formation_energy_eV_per_atom": -1.885, "energy_above_hull_meV_per_atom": 0, "band_gap_eV": 4.48, "gap_is_direct": false, "least_direct_gap_eV": 4.6, "density_g_per_cm3": 4.9, "volume_Å3_per_atom": 18.0, "magnetic_order_without_4f_moments": "none", "dimensions_of_bonding": 3, "is_polar": false, "nearest_neighbours_Å": {"Se–O": 1.69, "Nd–O": 2.44, "Cs–O": 2.95}, "neighbours": {"Cs": "8 O at 2.95 to 3.45 Å and 2 Se at 3.51 Å [2 more Se at 3.63 Å]", "Nd": "8 O (4 at 2.44, 2 at 2.54 and 2 at 2.60 Å)", "Se": "3 O (2 at 1.69 and 1 at 1.74 Å) and 1 Cs at 3.51 Å", "O1": "1 Se at 1.74 Å, 2 Nd at 2.44 and 2.60 Å and 1 Cs at 3.12 Å", "O2": "1 Se at 1.69 Å, 1 Nd at 2.44 Å and 1 Cs at 2.95 Å", "O3": "1 Se at 1.69 Å, 1 Nd at 2.54 Å and 2 Cs at 3.23 and 3.45 Å"}, "lowest_mixture_of_other_formulas": [{"formula": "Nd2(SeO3)3", "space_group": "Pnma", "share_of_atoms": 0.7, "formation_energy_eV_per_atom": -2.003, "structure_is_from": "the Materials Project"}, {"formula": "Cs2SeO3", "space_group": "Pnma", "share_of_atoms": 0.3, "formation_energy_eV_per_atom": -1.587, "structure_is_by_analogy": true}], "energy_above_that_mixture_meV_per_atom": -7}, "notes_on_the_results": {"notes": ["Through its 8 O, Nd shares edges with 2 Nd and 2 Se, and corners with 4 Se. Through its 3 O, Se shares an edge with 1 Nd, and corners with 2 Nd. That count leaves out Cs.", "The relaxed crystal is itself among the listed phases, one from Alexandria.", "No moments survive from a start with parallel spins.", "The band gap is indirect, from the zone-boundary point k = (0, 1, 0) to a point near k = (0.35, 0.32, −0.35). The least direct gap lies at the zone-boundary point k = (0, 1, 0). Here k is in the reciprocal axes of the conventional cell."]}, "run_times": {"relaxation_and_ground_state": ["The learned potential PET-OMat, first guess at the structure, which DFT may not use (20 atoms): 11 s on 4 vCPUs (Intel Xeon).", "Our DFT code, r²SCAN single point (20 atoms, 30 k-points, spin-polarised): 44 s on 4 vCPUs (Intel Xeon).", "Our DFT code, r²SCAN single point (20 atoms, 128 k-points): 19 s on 16 vCPUs (Intel Xeon).", "Our DFT code, r²SCAN relaxation (20 atoms, 30 k-points, 8 steps): 14 s on 16 vCPUs (Intel Xeon).", "Our DFT code, r²SCAN single point with band energies, 2 runs (20 atoms, 30 k-points): 17 s (bands at 53 k-points) and 20 s (bands at 73 k-points) on 16 vCPUs (Intel Xeon).", "Our DFT code, r²SCAN single point with band energies (20 atoms, 30 k-points, bands at 15 k-points): 33 s on 4 vCPUs (Intel Xeon).", "Together these used 25 vCPU-minutes."]}}